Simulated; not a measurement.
{"formula": "CsSm2CuSe4", "space_group": "Cmcm", "property": "dielectric response", "method": {"name": "r²SCAN perturbation theory for the field, and r²SCAN+rVV10 finite displacements for the vibrations, at 0 K", "program": "our DFT code", "known_error": "In our tests against measurements, in r²SCAN, electronic permittivities over 5, in transition metals' compounds, were typically 16% too high (12 crystals), and static ones under 20 in those compounds were 13% off (10, mostly measured at room temperature), but no tested crystal had 4f in the core without being an oxide."}, "notes": ["In our tests on crystals that have gaps under 1.5 eV and no Pb or Bi, the electronic permittivity was up to 40% off.", "Our six compounds of Cu had electronic permittivities 15 to 38% too high.", "The indices and the reflectance, at normal incidence, hold well below the gap and above the vibrations, and the polarisability is by Clausius and Mossotti's relation. A single permittivity is a mean over directions, and the single index and the reflectance follow from the mean electronic permittivity. The principal indices are listed lowest first, and the birefringence is their spread.", "Tensors have x along a and y in the plane of a and b, and a Born tensor is that of the atom at its site's listed position, with a row for each direction of the field. An element's sites are numbered in the structure's order.", "The listed frequencies are harmonic, at Γ and transverse, with each degenerate set given once. Stability away from Γ wasn't calculated.", "The remaining notes are on the crystal's structure and ground state.", "Sm is calculated as trivalent, with its 4f electrons held in the core, so their moment and levels are left out. Its PAW file is pslibrary's, regenerated with an added f projector that was set by agreement with VASP.", "Sm's empty 4f level may really lie below the conduction band, and narrow the gap.", "r²SCAN+rVV10 puts Cu's and Ag's filled d levels too high, so such a compound's gap is typically 0.6 to 1.1 eV too narrow, and can close."], "caution": "Some of these results are doubtful; see the notes after them.", "structure": {"cell": {"a": 4.189, "b": 14.672, "c": 14.51}, "sites": [["Cs", "4c", 0, 0.1064, 0.25], ["Sm", "8f", 0, 0.3656, 0.0615], ["Cu", "4c", 0, 0.8341, 0.25], ["Se", "4a", 0, 0, 0], ["Se", "4c", 0, 0.4219, 0.25], ["Se", "8f", 0, 0.2599, 0.6099]], "relaxed_in": "r²SCAN+rVV10", "starting_structure": "a measured one from the Crystallography Open Database"}, "values": {"static_permittivity": 14.5, "electronic_permittivity": 6.67, "ionic_permittivity": 7.81, "refractive_index": 2.58, "principal_refractive_indices": [2.448, 2.624, 2.669], "birefringence": 0.221, "reflectance_below_the_gap": 0.195, "electronic_polarisability_Å3_per_formula_unit": 34.8, "static_permittivity_tensor": [[16.4, 0, 0], [0, 11.8, 0], [0, 0, 15.3]], "electronic_permittivity_tensor": [[6.89, 0, 0], [0, 5.99, 0], [0, 0, 7.12]], "born_charges_e": [{"site": "Cs", "mean": 1.3, "tensor": [[1.1, 0, 0], [0, 1.66, 0], [0, 0, 1.15]]}, {"site": "Sm", "mean": 4.15, "tensor": [[4.41, 0, 0], [0, 3.6, 0.02], [0, 0.39, 4.43]]}, {"site": "Cu", "mean": 0.49, "tensor": [[0.62, 0, 0], [0, 0.42, 0], [0, 0, 0.41]]}, {"site": "Se1", "mean": -2.88, "tensor": [[-3.71, 0, 0], [0, -3.23, 0.96], [0, 0.86, -1.7]]}, {"site": "Se2", "mean": -2.29, "tensor": [[-1.7, 0, 0], [0, -1.44, 0], [0, 0, -3.75]]}, {"site": "Se3", "mean": -2.45, "tensor": [[-2.57, 0, 0], [0, -2.3, 0.39], [0, 0.66, -2.49]]}], "infrared_active_frequencies_cm-1": [34, 58, 71, 74, 75, 78, 79, 91, 102, 113, 117, 142, 148, 150, 154, 163, 164, 172, 174, 200, 205], "permittivity_that_each_adds": [0.32, 0.18, 0.08, 0.03, 0.17, 0.15, 0.0, 0.04, 0.44, 0.59, 2.01, 0.91, 0.27, 0.98, 0.02, 1.34, 0.11, 0.08, 0.05, 0.01, 0.03], "other_optical_frequencies_cm-1": [39, 45, 56, 60, 61, 63, 73, 80, 94, 96, 107, 108, 115, 116, 141, 146, 147, 167, 171, 175, 176, 189, 189, 200], "highest_polar_longitudinal_frequency_cm-1": 214}, "ground_state": {"method": "r²SCAN+rVV10", "program": "our DFT code", "energy_above_hull_meV_per_atom": 0, "magnetic_order_without_4f_moments": "none"}, "notes_on_the_results": {"notes": ["The least direct gap is only 1.11 eV in r²SCAN+rVV10, whose gaps are usually too narrow, so the electronic permittivity and the figures that grow with it may be too large. In our tests r²SCAN's ε∞ was 7% above measurement in GaAs, but 29% in Cu₂O, whose band edge has d states.", "Of the 7.81 that the ions add to the mean permittivity, 2.01 comes from the vibration at 117 cm⁻¹ (kinetic energy 81% Se and 19% Sm), 1.34 from that at 163 cm⁻¹ (64% Se, 19% Sm and 17% Cu) and 0.98 from that at 150 cm⁻¹ (70% Se, 16% Sm and 13% Cu). The lowest vibration that adds 0.1 or more is at 34 cm⁻¹ (45% Sm, 39% Se and 13% Cs), and adds 0.32. The polar vibrations' mean frequency, weighted by what each adds and taken over inverse squares, is 98 cm⁻¹.", "The lowest optical vibration's kinetic energy is 45% Sm, 39% Se and 13% Cs, and the highest one's 71% Se and 22% Sm.", "The structure's symmetry forbids piezoelectricity."]}, "run_times": {"this_property": ["Our DFT code, r²SCAN+rVV10 finite-difference Γ-point phonons with their ground state (16 atoms, 80 k-points): 12 min on 16 vCPUs (AMD EPYC).", "Our DFT code, r²SCAN DFPT permittivity and Born charges with their ground state (16 atoms, 80 k-points, 384-point k-mesh for the field's response in a reduced basis): 14 min on 16 vCPUs (AMD EPYC).", "Together these used 6.9 vCPU-hours."]}}